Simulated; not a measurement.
{"formula": "TlPbMnCl5", "space_group": "C2/c", "property": "magnetocrystalline anisotropy and orbital moments", "method": {"name": "r²SCAN with spin–orbit coupling, in the projected form, by second variation", "program": "dft", "known_error": "On insulators with first-row d³ or high-spin d⁵ ions in our tests, it missed the measured anisotropy by up to 0.35 meV per magnetic atom. On eight of those in the DFT code, second variation missed by up to 0.13 meV, which was half of that crystal's measured value, and gave the wrong sign for one with a tiny anisotropy. r²SCAN has no unique form for spins that can tilt. On 60 random magnets with small cells, in the DFT code but with older PAW data and coarser k-meshes, the spin–orbit part in its multicollinear form, which we trust less, differed from the projected form's by a median of 21%, and had the other sign for 6. In the projected form, second variation came within 10% of self-consistent runs for 56 of the 58 of those that had both."}, "notes": ["These values belong to the calculated collinear order, which may well not be the real one, and another order would have others.", "With so heavy an element, second variation can be a third off a self-consistent result.", "The anisotropy is for 0 K, and includes the dipolar energy. We haven't tested the orbital moments against measurements.", "An element's sites are numbered as they come in the structure.", "The remaining notes are on the crystal's structure and ground state.", "In our tests on five chlorides and bromides, the gap in r²SCAN with a U was up to 1.5 eV too narrow.", "With spin–orbit coupling a gap in r²SCAN+U+rVV10 is usually too narrow, so it needn't be nearer the real one than the gap without.", "r²SCAN+U+rVV10 can choose the wrong magnetic order, or give one to a crystal that really has none."], "structure": {"cell": {"a": 8.904, "b": 12.398, "c": 9.683, "beta": 112.3}, "sites": [["Tl", "4e", 0, 0.355, 0.25], ["Pb", "4a", 0, 0, 0], ["Mn", "4e", 0, 0.6815, 0.25], ["Cl", "4e", 0, 0.111, 0.25], ["Cl", "8f", 0.1311, 0.2085, 0.63], ["Cl", "8f", 0.1707, 0.4271, 0.9521]], "relaxed_in": "r²SCAN+U+rVV10 (U = 1.7 eV on Mn)", "starting_structure": "a calculated one from the Alexandria database"}, "values": {"anisotropy_constant_MJ_per_m3": 0.044, "anisotropy_energy_meV_per_magnetic_atom": 0.068, "easy_axis": "[1 0 0.08]", "hard_axis": "[103]", "direction_is_clear_of_the_known_error": false, "orbital_moments_μB": {"spins along [1 0 0.08]": {"Mn": 0.005}, "spins along b": {"Mn": 0.005}}}, "ground_state": {"method": "r²SCAN+U+rVV10", "program": "dft", "energy_above_hull_meV_per_atom": 96, "magnetic_order": "antiferromagnetic"}, "notes_on_the_results": {"notes": ["In the calculated order, spins are opposed in all of the Mn–Mn pairs at 5.46 Å and in all at 6.61 Å. The real crystal's pattern can be another.", "Spin–orbit coupling is added to the collinear state by second variation. In r²SCAN the spin moments within atomic spheres are Mn ±4.29, Cl2 ±0.04, Cl3 ±0.04 μB. This calculation leaves out the U, so its moments and gap differ from the ground state's. Without spin–orbit coupling, and on a rough k-mesh, the gap is about 3.8 eV.", "The easiest direction comes out as [1 0 0.08]. Spins along b cost 0.068 meV per magnetic atom more, and along [103], the hardest, 0.100. The barrier between the first two is K = 0.044 MJ/m³, to within about 0.007 from the k-points and their smearing. In our tests on insulators semilocal functionals have missed by as much as this K, so which direction is easiest is in some doubt.", "In meV per magnetic atom, the energy along b less that along [1 0 0.08] is made of +0.071 from spin–orbit coupling in second variation and −0.003 from the dipolar fields between the atoms (without a sample's shape). Half the change in each element's spin–orbit energy is Tl +0.012, Pb +0.017, Mn +0.040, Cl +0.004. That splits what two elements cause together equally between them, and would add up to the first part if second order were exact.", "Orbital moments are means over a site's atoms, projected on orthogonalised (Löwdin) atomic orbitals, in second variation, and positive where parallel to the atom's spin.", "The dipolar part is summed over the spin density of the run without spin–orbit coupling. It leaves out each atom's field on itself, taking an atom to be all the points that lie nearest to it. With touching spheres as the atoms, it would be −0.001 meV per magnetic atom, in place of −0.003.", "In its projected form, r²SCAN sees the spin density only along the direction that is being tested, so a tilt of the spins away from that direction has no exchange field.", "The finest k-mesh has 216 points, with a smearing of 0.05 eV. The directions are compared by their free energies at that smearing. The PAW data and the cutoff, of 528 eV, are the defaults of the DFT code."]}, "run_times": {"this_property": ["r²SCAN single point (16 atoms, 3×3×3 k-mesh, spin-polarised): 60 s on 4 vCPUs (Intel Xeon).", "NumPy and SciPy, dipolar sum over the spin density: 32 s on 4 vCPUs (Intel Xeon).", "r²SCAN single point with force-theorem magnetic anisotropy, continued from the converged state (16 atoms, 3×3×3 k-mesh, 6×6×6 k-mesh for the non-self-consistent bands, spin-polarised): 7.8 min on 4 vCPUs (Intel Xeon).", "Together these used 37 vCPU-minutes."]}}